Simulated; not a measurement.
{"formula": "C6H5N3O3", "space_group": "P2_1/c", "property": "Bader charges", "method": {"name": "r²SCAN+rVV10, with Bader's analysis of the density", "program": "our DFT code", "known_error": "In our tests on over 100 crystals, our DFT code's and VASP's mean charges of an element differed by 0.01 e in the median, and by about 0.3 e at most, in perchlorates, where our DFT code's match a calculation with all the electrons."}, "notes": ["Sites are numbered by element in the order of the structure's list, and are given only where an element's atoms differ by 0.05 e or more.", "A Bader charge is not an oxidation state: in a salt it's usually smaller, and in an alloy it also counts how the atoms share the space.", "Our own script averages the atoms' charges, and gives any maximum of the density on a bond between two like atoms of a non-metal or metalloid to those atoms.", "The remaining notes are on the crystal's structure and ground state.", "In a crystal of molecules, the gap in r²SCAN+rVV10 was typically 35 to 45% narrower than by G₀W₀ in our tests."], "values": {"mean_charges_e": {"C": 0.37, "H": 0.25, "O": -0.57, "N": -0.58}, "charges_of_unlike_sites_e": {"C1": 0.05, "C2": 0.51, "C3": 0.98, "C4": 0.08, "C5": 0.05, "C6": 0.53, "H1": 0.18, "H2": 0.17, "H3": 0.57, "H4": 0.16, "H5": 0.19, "O1": -0.62, "O2": -0.55, "O3": -0.55, "N1": -1.25, "N2": -1.38, "N3": 0.87}, "mean_basin_volumes_Å3": {"C": 10.2, "H": 4.4, "O": 15.7, "N": 13.7}}, "structure": {"cell": {"a": 6.131, "b": 13.152, "c": 8.823, "beta": 104.99}, "sites": [["C", "4e", 0.0723, 0.2015, 0.4017], ["C", "4e", 0.089, 0.1959, 0.8753], ["C", "4e", 0.2288, 0.0302, 0.3918], ["C", "4e", 0.2329, 0.1371, 0.3649], ["C", "4e", 0.403, 0.1762, 0.3027], ["C", "4e", 0.4103, 0.2202, 0.7803], ["H", "4e", 0.0278, 0.64, 0.6015], ["H", "4e", 0.0613, 0.6725, 0.0508], ["H", "4e", 0.2614, 0.0798, 0.8044], ["H", "4e", 0.4618, 0.6836, 0.7653], ["H", "4e", 0.4706, 0.6271, 0.2244], ["O", "4e", 0.2381, 0.5385, 0.2882], ["O", "4e", 0.2716, 0.5271, 0.5397], ["O", "4e", 0.268, 0.6751, 0.429], ["N", "4e", 0.2338, 0.5565, 0.9138], ["N", "4e", 0.2551, 0.1603, 0.8168], ["N", "4e", 0.2601, 0.5807, 0.4217]], "relaxed_in": "r²SCAN+rVV10", "starting_structure": "a measured one from the Crystallography Open Database"}, "ground_state": {"method": "r²SCAN+rVV10", "program": "our DFT code", "energy_above_hull_meV_per_atom": 482, "magnetic_order": "none"}, "notes_on_the_results": {"notes": ["The remaining notes are on the crystal's structure and ground state.", "Its volume ends 8% smaller than in the measured structure from which it began. The calculation leaves out thermal and zero-point expansion."]}, "run_times": {"this_property": ["Our DFT code, r²SCAN+rVV10 single point with Bader charges (68 atoms, 72 k-points): 27 s on 16 vCPUs (AMD EPYC)."]}}